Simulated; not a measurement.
{"material": "amorphous Zr₀.₉Er₀.₁O₁.₉₅ on 4H-SiC", "family": "amorphous insulators on GaN and silicon carbide", "design": {"channel": "4H-SiC", "host": "Zr", "guest": "Er", "share": 0.1, "nitrogen": 0}, "what": "one periodic stack of amorphous Zr₀.₉Er₀.₁O₁.₉₅ and 4H-SiC(0001), with two interfaces", "formula": "Er4Zr31C120H24O80Si120", "method": "Quenched from the melt with the learned potential PET-MAD, and partly relaxed in r²SCAN (our DFT code) with the channel's inner planes held. The barriers use this stack's line-up, HSE06 edges for the channel, and dielectric-dependent PBE0 edges for the vibrating glass. The channel is two mirrored halves, whose backs are capped with hydrogen and face each other across a gap.", "check_against_measurements": {"summary": "Barriers for holes were compared with 18 photoemission values from three groups, mostly of simple oxides on GaN. A change of insulator within one group's values was 0.63 eV off, against 1.03 eV for predicting no change, but among the metal oxides alone it was hardly better than predicting no change. Barriers for electrons failed the same check (1.6 eV off, no better than no change), and oxynitrides, the interface's own dipole and the other properties are unchecked.", "properties": {"barrier for holes": {"bar": "missed, with an error in a change of 0.63 eV, where 0.5 was allowed and predicting no change gives 1.03", "least_change_taken_as_resolved": "0.65 eV"}}, "failed": {"barrier for electrons": "an error in a change of 1.63 eV, against a bar of 0.50 and 1.60 for predicting no change"}}, "known_limit": "Against 12 measured cases on GaN and SiC, ten of this method's conduction edges were within about 0.8 eV, as often high as low. MgO's was about 3 eV too low, and that of an oxide of Al and Ti 1.5 eV too high. So a change in the barrier for electrons between insulators was no better than predicting none. Where our DFT code holds a lanthanide's 4f shell in the core, it uses pslibrary's PAW files with an added f projector. That projector was set by agreement with VASP, so a repeat in VASP isn't wholly independent.", "caveats": ["The learned potential treated Er as Y. DFT has Er with its 4f shell in the core, so the edges leave out any 4f levels.", "By our own rule, a cell is partly crystallised if its cations' strongest Bragg peak is over half a perfect crystal's. Glassy ones have 0.15 to 0.4 of it, and some lie between.", "The hybrid's gaps of these glasses can miss those of real films by about 2 eV either way. Silica's is 9.9 eV against a measured 8.9 (Afanas'ev and Stesmans, 2000), and MgO's barriers on GaN are 2.3 eV for holes and 0.1 for electrons, against a measured 1.2 and 2.8 (Supardan and colleagues, 2019)."], "quench_ps": 14.1, "partly_crystallised": false, "strongest_bragg_peak_of_the_cations": 0.381, "barriers_ev": {"electrons": 0.352, "holes": 2.055}, "r2scan_gap_at_one_k_point_ev": 2.581, "largest_force_left_ev_angstrom": 0.299, "structure_from_learned_potential": {"lattice_angstrom": [[9.228, 5.328, 0.0], [-9.228, 5.328, 0.0], [0.0, 0.0, 44.693]], "sites_fractional": [["Si", 0.9994, 0.5044, 0.6134], ["Si", 0.1691, 0.8394, 0.6125], ["Si", 0.993, 0.9988, 0.616], ["Si", 0.1674, 0.3369, 0.6156], ["Si", 0.3283, 0.6665, 0.6107], ["Si", 0.3346, 0.1682, 0.6133], ["Si", 0.5, 0.4997, 0.6126], ["Si", 0.6634, 0.8334, 0.6141], ["Si", 0.5, 0.9996, 0.6128], ["Si", 0.6635, 0.3295, 0.6121], ["Si", 0.8324, 0.6665, 0.6135], ["Si", 0.8337, 0.1709, 0.612], ["C", 0.1631, 0.6697, 0.5983], ["C", 0.3353, 0.0028, 0.5987], ["C", 0.1636, 0.1668, 0.6016], ["C", 0.332, 0.4992, 0.5993], ["C", 0.4987, 0.833, 0.5988], ["C", 0.4993, 0.3334, 0.5985], ["C", 0.6665, 0.6686, 0.5997], ["C", 0.8305, 0.0004, 0.5998], ["C", 0.6653, 0.1654, 0.5983], ["C", 0.8312, 0.4991, 0.5992], ["C", 0.999, 0.8358, 0.6002], ["C", 0.0028, 0.338, 0.5998], ["Si", 0.1655, 0.6671, 0.5564], ["Si", 0.3338, 0.0006, 0.5567], ["Si", 0.1656, 0.1666, 0.5579], ["Si", 0.3327, 0.4991, 0.5569], ["Si", 0.5003, 0.8336, 0.5567], ["Si", 0.4998, 0.3332, 0.5566], ["Si", 0.6667, 0.6672, 0.5571], ["Si", 0.8328, 0.9997, 0.5573], ["Si", 0.6662, 0.1662, 0.5564], ["Si", 0.833, 0.4999, 0.5569], ["Si", 0.9997, 0.8341, 0.5574], ["Si", 0.0011, 0.3344, 0.5572], ["C", 0.1667, 0.5, 0.5429], ["C", 0.3333, 0.8333, 0.5429], ["C", 0.1667, 1.0, 0.5429], ["C", 0.3333, 0.3333, 0.5429], ["C", 0.5, 0.6667, 0.5429], ["C", 0.5, 0.1667, 0.5429], ["C", 0.6667, 0.5, 0.5429], ["C", 0.8333, 0.8333, 0.5429], ["C", 0.6667, 1.0, 0.5429], ["C", 0.8333, 0.3333, 0.5429], ["C", 0.0, 0.6667, 0.5429], ["C", 0.0, 0.1667, 0.5429], ["Si", 0.1667, 0.5, 0.5005], ["Si", 0.3333, 0.8333, 0.5005], ["Si", 0.1667, 1.0, 0.5005], ["Si", 0.3333, 0.3333, 0.5005], ["Si", 0.5, 0.6667, 0.5005], ["Si", 0.5, 0.1667, 0.5005], ["Si", 0.6667, 0.5, 0.5005], ["Si", 0.8333, 0.8333, 0.5005], ["Si", 0.6667, 1.0, 0.5005], ["Si", 0.8333, 0.3333, 0.5005], ["Si", 0.0, 0.6667, 0.5005], ["Si", 0.0, 0.1667, 0.5005], ["C", 0.1667, 0.6667, 0.4864], ["C", 0.3333, 0.0, 0.4864], ["C", 0.1667, 0.1667, 0.4864], ["C", 0.3333, 0.5, 0.4864], ["C", 0.5, 0.8333, 0.4864], ["C", 0.5, 0.3333, 0.4864], ["C", 0.6667, 0.6667, 0.4864], ["C", 0.8333, 0.0, 0.4864], ["C", 0.6667, 0.1667, 0.4864], ["C", 0.8333, 0.5, 0.4864], ["C", 0.0, 0.8333, 0.4864], ["C", 0.0, 0.3333, 0.4864], ["Si", 0.1667, 0.6667, 0.4441], ["Si", 0.3333, 0.0, 0.4441], ["Si", 0.1667, 0.1667, 0.4441], ["Si", 0.3333, 0.5, 0.4441], ["Si", 0.5, 0.8333, 0.4441], ["Si", 0.5, 0.3333, 0.4441], ["Si", 0.6667, 0.6667, 0.4441], ["Si", 0.8333, 0.0, 0.4441], ["Si", 0.6667, 0.1667, 0.4441], ["Si", 0.8333, 0.5, 0.4441], ["Si", 0.0, 0.8333, 0.4441], ["Si", 0.0, 0.3333, 0.4441], ["C", 1.0, 0.5, 0.4302], ["C", 0.1667, 0.8333, 0.4302], ["C", 0.0, 0.0, 0.4302], ["C", 0.1667, 0.3333, 0.4302], ["C", 0.3333, 0.6667, 0.4302], ["C", 0.3333, 0.1667, 0.4302], ["C", 0.5, 0.5, 0.4302], ["C", 0.6667, 0.8333, 0.4302], ["C", 0.5, 1.0, 0.4302], ["C", 0.6667, 0.3333, 0.4302], ["C", 0.8333, 0.6667, 0.4302], ["C", 0.8333, 0.1667, 0.4302], ["Si", 1.0, 0.5, 0.3878], ["Si", 0.1667, 0.8333, 0.3878], ["Si", 0.0, 0.0, 0.3878], ["Si", 0.1667, 0.3333, 0.3878], ["Si", 0.3333, 0.6667, 0.3878], ["Si", 0.3333, 0.1667, 0.3878], ["Si", 0.5, 0.5, 0.3878], ["Si", 0.6667, 0.8333, 0.3878], ["Si", 0.5, 1.0, 0.3878], ["Si", 0.6667, 0.3333, 0.3878], ["Si", 0.8333, 0.6667, 0.3878], ["Si", 0.8333, 0.1667, 0.3878], ["C", 0.1667, 0.6667, 0.3737], ["C", 0.3333, 0.0, 0.3737], ["C", 0.1667, 0.1667, 0.3737], ["C", 0.3333, 0.5, 0.3737], ["C", 0.5, 0.8333, 0.3737], ["C", 0.5, 0.3333, 0.3737], ["C", 0.6667, 0.6667, 0.3737], ["C", 0.8333, 0.0, 0.3737], ["C", 0.6667, 0.1667, 0.3737], ["C", 0.8333, 0.5, 0.3737], ["C", 0.0, 0.8333, 0.3737], ["C", 0.0, 0.3333, 0.3737], ["H", 0.1667, 0.6667, 0.3498], ["H", 0.3333, 0.0, 0.3498], ["H", 0.1667, 0.1667, 0.3498], ["H", 0.3333, 0.5, 0.3498], ["H", 0.5, 0.8333, 0.3498], ["H", 0.5, 0.3333, 0.3498], ["H", 0.6667, 0.6667, 0.3498], ["H", 0.8333, 0.0, 0.3498], ["H", 0.6667, 0.1667, 0.3498], ["H", 0.8333, 0.5, 0.3498], ["H", 0.0, 0.8333, 0.3498], ["H", 0.0, 0.3333, 0.3498], ["Si", 0.0014, 0.4995, 0.9997], ["Si", 0.1624, 0.8296, 0.9997], ["Si", 0.9998, 0.9999, 0.9998], ["Si", 0.1671, 0.3342, 0.9997], ["Si", 0.3363, 0.6699, 0.9989], ["Si", 0.3332, 0.1674, 1.0], ["Si", 0.5002, 0.5041, 0.9999], ["Si", 0.6665, 0.8363, 0.9998], ["Si", 0.4996, 0.0031, 0.9978], ["Si", 0.6676, 0.3352, 0.9993], ["Si", 0.831, 0.667, 0.9995], ["Si", 0.8318, 0.1664, 0.9992], ["C", 0.168, 0.6662, 0.0136], ["C", 0.3318, 0.9988, 0.0129], ["C", 0.1664, 0.1674, 0.0138], ["C", 0.333, 0.502, 0.0137], ["C", 0.5004, 0.8371, 0.0133], ["C", 0.5008, 0.3362, 0.0134], ["C", 0.6656, 0.6691, 0.0138], ["C", 0.8332, 0.0013, 0.0137], ["C", 0.6657, 0.1669, 0.0131], ["C", 0.8345, 0.5009, 0.0135], ["C", 0.999, 0.8332, 0.0138], ["C", 0.9992, 0.3321, 0.0133], ["Si", 0.167, 0.6665, 0.0561], ["Si", 0.3332, 0.9996, 0.0558], ["Si", 0.1666, 0.1668, 0.0562], ["Si", 0.3332, 0.5005, 0.0561], ["Si", 0.5, 0.8343, 0.0559], ["Si", 0.5004, 0.3341, 0.056], ["Si", 0.6664, 0.6671, 0.0562], ["Si", 0.8331, 0.0003, 0.0561], ["Si", 0.6663, 0.1663, 0.0558], ["Si", 0.8336, 0.5001, 0.056], ["Si", 0.9999, 0.8333, 0.0561], ["Si", 0.9997, 0.3329, 0.056], ["C", 0.1667, 0.5, 0.0703], ["C", 0.3333, 0.8333, 0.0703], ["C", 0.1667, 1.0, 0.0703], ["C", 0.3333, 0.3333, 0.0703], ["C", 0.5, 0.6667, 0.0703], ["C", 0.5, 0.1667, 0.0703], ["C", 0.6667, 0.5, 0.0703], ["C", 0.8333, 0.8333, 0.0703], ["C", 0.6667, 1.0, 0.0703], ["C", 0.8333, 0.3333, 0.0703], ["C", 0.0, 0.6667, 0.0703], ["C", 0.0, 0.1667, 0.0703], ["Si", 0.1667, 0.5, 0.1127], ["Si", 0.3333, 0.8333, 0.1127], ["Si", 0.1667, 1.0, 0.1127], ["Si", 0.3333, 0.3333, 0.1127], ["Si", 0.5, 0.6667, 0.1127], ["Si", 0.5, 0.1667, 0.1127], ["Si", 0.6667, 0.5, 0.1127], ["Si", 0.8333, 0.8333, 0.1127], ["Si", 0.6667, 1.0, 0.1127], ["Si", 0.8333, 0.3333, 0.1127], ["Si", 0.0, 0.6667, 0.1127], ["Si", 0.0, 0.1667, 0.1127], ["C", 0.1667, 0.6667, 0.1268], ["C", 0.3333, 0.0, 0.1268], ["C", 0.1667, 0.1667, 0.1268], ["C", 0.3333, 0.5, 0.1268], ["C", 0.5, 0.8333, 0.1268], ["C", 0.5, 0.3333, 0.1268], ["C", 0.6667, 0.6667, 0.1268], ["C", 0.8333, 0.0, 0.1268], ["C", 0.6667, 0.1667, 0.1268], ["C", 0.8333, 0.5, 0.1268], ["C", 0.0, 0.8333, 0.1268], ["C", 0.0, 0.3333, 0.1268], ["Si", 0.1667, 0.6667, 0.169], ["Si", 0.3333, 0.0, 0.169], ["Si", 0.1667, 0.1667, 0.169], ["Si", 0.3333, 0.5, 0.169], ["Si", 0.5, 0.8333, 0.169], ["Si", 0.5, 0.3333, 0.169], ["Si", 0.6667, 0.6667, 0.169], ["Si", 0.8333, 0.0, 0.169], ["Si", 0.6667, 0.1667, 0.169], ["Si", 0.8333, 0.5, 0.169], ["Si", 0.0, 0.8333, 0.169], ["Si", 0.0, 0.3333, 0.169], ["C", 1.0, 0.5, 0.183], ["C", 0.1667, 0.8333, 0.183], ["C", 0.0, 0.0, 0.183], ["C", 0.1667, 0.3333, 0.183], ["C", 0.3333, 0.6667, 0.183], ["C", 0.3333, 0.1667, 0.183], ["C", 0.5, 0.5, 0.183], ["C", 0.6667, 0.8333, 0.183], ["C", 0.5, 1.0, 0.183], ["C", 0.6667, 0.3333, 0.183], ["C", 0.8333, 0.6667, 0.183], ["C", 0.8333, 0.1667, 0.183], ["Si", 1.0, 0.5, 0.2253], ["Si", 0.1667, 0.8333, 0.2253], ["Si", 0.0, 0.0, 0.2253], ["Si", 0.1667, 0.3333, 0.2253], ["Si", 0.3333, 0.6667, 0.2253], ["Si", 0.3333, 0.1667, 0.2253], ["Si", 0.5, 0.5, 0.2253], ["Si", 0.6667, 0.8333, 0.2253], ["Si", 0.5, 1.0, 0.2253], ["Si", 0.6667, 0.3333, 0.2253], ["Si", 0.8333, 0.6667, 0.2253], ["Si", 0.8333, 0.1667, 0.2253], ["C", 0.1667, 0.6667, 0.2395], ["C", 0.3333, 0.0, 0.2395], ["C", 0.1667, 0.1667, 0.2395], ["C", 0.3333, 0.5, 0.2395], ["C", 0.5, 0.8333, 0.2395], ["C", 0.5, 0.3333, 0.2395], ["C", 0.6667, 0.6667, 0.2395], ["C", 0.8333, 0.0, 0.2395], ["C", 0.6667, 0.1667, 0.2395], ["C", 0.8333, 0.5, 0.2395], ["C", 0.0, 0.8333, 0.2395], ["C", 0.0, 0.3333, 0.2395], ["H", 0.1667, 0.6667, 0.2634], ["H", 0.3333, 0.0, 0.2634], ["H", 0.1667, 0.1667, 0.2634], ["H", 0.3333, 0.5, 0.2634], ["H", 0.5, 0.8333, 0.2634], ["H", 0.5, 0.3333, 0.2634], ["H", 0.6667, 0.6667, 0.2634], ["H", 0.8333, 0.0, 0.2634], ["H", 0.6667, 0.1667, 0.2634], ["H", 0.8333, 0.5, 0.2634], ["H", 0.0, 0.8333, 0.2634], ["H", 0.0, 0.3333, 0.2634], ["O", 0.837, 0.1859, 0.6483], ["O", 0.2535, 0.1893, 0.7008], ["O", 0.8126, 0.0578, 0.7923], ["O", 0.3157, 0.6672, 0.6467], ["O", 0.5283, 0.4091, 0.9105], ["O", 0.1591, 0.6285, 0.9109], ["Zr", 0.8234, 0.9386, 0.6873], ["Zr", 0.8498, 0.0006, 0.9341], ["O", 0.0998, 0.8808, 0.7044], ["Zr", 0.3788, 0.4014, 0.6863], ["O", 0.6784, 0.1135, 0.7524], ["O", 0.9895, 0.9974, 0.9633], ["Zr", 0.0833, 0.413, 0.9278], ["O", 0.0401, 0.676, 0.758], ["O", 0.3524, 0.6854, 0.9619], ["O", 0.4125, 0.9309, 0.7865], ["O", 0.8653, 0.6338, 0.8863], ["Zr", 0.5316, 0.6778, 0.9301], ["O", 0.9225, 0.8628, 0.7777], ["Zr", 0.7552, 0.2372, 0.8003], ["O", 0.9652, 0.9871, 0.6526], ["O", 0.9168, 0.3361, 0.768], ["O", 0.8182, 0.7409, 0.828], ["Er", 0.4116, 0.7282, 0.8026], ["O", 0.2769, 0.5499, 0.8334], ["Zr", 0.469, 0.2875, 0.8736], ["O", 0.563, 0.1704, 0.8929], ["O", 0.6659, 0.8415, 0.9624], ["O", 0.6539, 0.8342, 0.6515], ["O", 0.0984, 0.412, 0.8773], ["Zr", 0.5471, 0.6164, 0.7434], ["O", 0.4934, 0.5136, 0.9627], ["O", 0.7055, 0.5752, 0.7644], ["O", 0.1259, 0.5527, 0.7034], ["O", 0.7465, 0.8012, 0.9114], ["O", 0.517, 0.6321, 0.8803], ["O", 0.1397, 0.9474, 0.8127], ["O", 0.3708, 0.4129, 0.7375], ["O", 0.1544, 0.8109, 0.9627], ["O", 0.0913, 0.2014, 0.7744], ["Zr", 0.7253, 0.6963, 0.8692], ["Zr", 0.4828, 0.9656, 0.7422], ["O", 0.0756, 0.323, 0.7245], ["O", 0.6689, 0.3279, 0.9628], ["O", 0.7416, 0.9104, 0.8511], ["Zr", 0.1735, 0.9195, 0.8615], ["O", 0.3086, 0.4888, 0.9154], ["Er", 0.935, 0.4875, 0.8642], ["O", 0.1746, 0.3403, 0.9627], ["O", 0.4984, 0.7778, 0.7527], ["O", 0.6155, 0.944, 0.7016], ["O", 0.3424, 0.168, 0.6497], ["O", 0.0041, 0.5158, 0.6506], ["Zr", 0.7366, 0.487, 0.6797], ["Zr", 0.2275, 0.364, 0.8091], ["O", 0.2325, 0.9013, 0.9025], ["O", 0.8319, 0.657, 0.6499], ["Zr", 0.9006, 0.1441, 0.749], ["Zr", 0.9102, 0.9724, 0.818], ["O", 0.575, 0.251, 0.7949], ["Zr", 0.6161, 0.9911, 0.8682], ["O", 0.4941, 0.0068, 0.96], ["O", 0.856, 0.1384, 0.6998], ["O", 0.0409, 0.2064, 0.83], ["O", 0.8152, 0.3504, 0.6949], ["O", 0.4576, 0.8023, 0.9085], ["O", 0.319, 0.8376, 0.7005], ["Er", 0.977, 0.7022, 0.8038], ["O", 0.3089, 0.3259, 0.8485], ["Zr", 0.0911, 0.7011, 0.6837], ["O", 0.3112, 0.0621, 0.7526], ["Zr", 0.9286, 0.7903, 0.7372], ["O", 0.3347, 0.1757, 0.9636], ["O", 0.5059, 0.9975, 0.6498], ["O", 0.2729, 0.1941, 0.8976], ["O", 0.0165, 0.1913, 0.914], ["O", 0.37, 0.0872, 0.8464], ["O", 0.6589, 0.3151, 0.6488], ["Zr", 0.3165, 0.6205, 0.8761], ["O", 0.1825, 0.8552, 0.6494], ["O", 0.6113, 0.4649, 0.8467], ["O", 0.9605, 0.0043, 0.7262], ["O", 0.4379, 0.6088, 0.7001], ["O", 0.3565, 0.2814, 0.791], ["Zr", 0.3214, 0.8409, 0.9344], ["O", 0.7386, 0.7547, 0.7147], ["Zr", 0.3458, 0.3227, 0.9352], ["Zr", 0.0803, 0.5093, 0.7493], ["O", 0.1695, 0.3481, 0.6534], ["O", 0.2238, 0.5328, 0.7783], ["O", 0.8257, 0.1596, 0.9616], ["O", 0.0297, 0.9942, 0.8628], ["O", 0.5671, 0.44, 0.7033], ["Zr", 0.6697, 0.1461, 0.6811], ["O", 0.8495, 0.4539, 0.8162], ["O", 0.8724, 0.3861, 0.9121], ["O", 0.0965, 0.7115, 0.8461], ["O", 0.4946, 0.1165, 0.7051], ["O", 0.7193, 0.1648, 0.842], ["Zr", 0.2393, 0.2043, 0.7464], ["O", 0.4334, 0.8235, 0.8498], ["O", 0.8255, 0.664, 0.9635], ["O", 0.4875, 0.5673, 0.792], ["O", 0.9019, 0.6202, 0.7061], ["Er", 0.9544, 0.6393, 0.9319], ["Zr", 0.3489, 0.0749, 0.7995], ["Zr", 0.4524, 0.7771, 0.6789], ["O", 0.0096, 0.4972, 0.9628], ["Zr", 0.688, 0.2128, 0.9295], ["O", 0.7205, 0.0546, 0.9085], ["Zr", 0.2966, 0.0322, 0.6853], ["Zr", 0.5938, 0.4562, 0.8009], ["O", 0.5, 0.4887, 0.6488], ["Zr", 0.1171, 0.2174, 0.873], ["Zr", 0.0073, 0.3477, 0.6827]]}, "structure_after_r2scan": {"lattice_angstrom": [[9.228, 5.328, 0.0], [-9.228, 5.328, 0.0], [0.0, 0.0, 44.693]], "sites_fractional": [["Si", 0.9989, 0.5007, 0.6136], ["Si", 0.1691, 0.8361, 0.6127], ["Si", 0.9944, 0.9946, 0.6155], ["Si", 0.1673, 0.3325, 0.6148], ["Si", 0.3271, 0.6642, 0.6116], ["Si", 0.3354, 0.1677, 0.6142], ["Si", 0.4976, 0.4981, 0.6132], ["Si", 0.6647, 0.8295, 0.6133], ["Si", 0.5008, 0.9995, 0.6137], ["Si", 0.6655, 0.3285, 0.6126], ["Si", 0.8309, 0.6622, 0.6138], ["Si", 0.8337, 0.1677, 0.6118], ["C", 0.1632, 0.667, 0.5986], ["C", 0.3353, 0.0018, 0.5995], ["C", 0.1646, 0.1637, 0.6014], ["C", 0.331, 0.4983, 0.5992], ["C", 0.4983, 0.8313, 0.5996], ["C", 0.4998, 0.3326, 0.5993], ["C", 0.6658, 0.6647, 0.5994], ["C", 0.8315, 0.998, 0.5997], ["C", 0.6655, 0.1637, 0.5984], ["C", 0.832, 0.4972, 0.5992], ["C", 0.9988, 0.8317, 0.6003], ["C", 0.0024, 0.335, 0.5997], ["Si", 0.1654, 0.6665, 0.5566], ["Si", 0.334, 0.0007, 0.557], ["Si", 0.166, 0.1659, 0.5579], ["Si", 0.3326, 0.4992, 0.557], ["Si", 0.5, 0.8333, 0.557], ["Si", 0.4999, 0.3331, 0.557], ["Si", 0.6665, 0.6662, 0.5571], ["Si", 0.833, 0.9993, 0.5572], ["Si", 0.666, 0.1658, 0.5566], ["Si", 0.8332, 0.4995, 0.557], ["Si", 0.9996, 0.8331, 0.5574], ["Si", 0.001, 0.3341, 0.5571], ["C", 0.1667, 0.5, 0.5429], ["C", 0.3333, 0.8333, 0.5429], ["C", 0.1667, 1.0, 0.5429], ["C", 0.3333, 0.3333, 0.5429], ["C", 0.5, 0.6667, 0.5429], ["C", 0.5, 0.1667, 0.5429], ["C", 0.6667, 0.5, 0.5429], ["C", 0.8333, 0.8333, 0.5429], ["C", 0.6667, 1.0, 0.5429], ["C", 0.8333, 0.3333, 0.5429], ["C", 0.0, 0.6667, 0.5429], ["C", 0.0, 0.1667, 0.5429], ["Si", 0.1667, 0.5, 0.5005], ["Si", 0.3333, 0.8333, 0.5005], ["Si", 0.1667, 1.0, 0.5005], ["Si", 0.3333, 0.3333, 0.5005], ["Si", 0.5, 0.6667, 0.5005], ["Si", 0.5, 0.1667, 0.5005], ["Si", 0.6667, 0.5, 0.5005], ["Si", 0.8333, 0.8333, 0.5005], ["Si", 0.6667, 1.0, 0.5005], ["Si", 0.8333, 0.3333, 0.5005], ["Si", 0.0, 0.6667, 0.5005], ["Si", 0.0, 0.1667, 0.5005], ["C", 0.1667, 0.6667, 0.4864], ["C", 0.3333, 0.0, 0.4864], ["C", 0.1667, 0.1667, 0.4864], ["C", 0.3333, 0.5, 0.4864], ["C", 0.5, 0.8333, 0.4864], ["C", 0.5, 0.3333, 0.4864], ["C", 0.6667, 0.6667, 0.4864], ["C", 0.8333, 0.0, 0.4864], ["C", 0.6667, 0.1667, 0.4864], ["C", 0.8333, 0.5, 0.4864], ["C", 0.0, 0.8333, 0.4864], ["C", 0.0, 0.3333, 0.4864], ["Si", 0.1667, 0.6667, 0.4441], ["Si", 0.3333, 0.0, 0.4441], ["Si", 0.1667, 0.1667, 0.4441], ["Si", 0.3333, 0.5, 0.4441], ["Si", 0.5, 0.8333, 0.4441], ["Si", 0.5, 0.3333, 0.4441], ["Si", 0.6667, 0.6667, 0.4441], ["Si", 0.8333, 0.0, 0.4441], ["Si", 0.6667, 0.1667, 0.4441], ["Si", 0.8333, 0.5, 0.4441], ["Si", 0.0, 0.8333, 0.4441], ["Si", 0.0, 0.3333, 0.4441], ["C", 1.0, 0.5, 0.4302], ["C", 0.1667, 0.8333, 0.4302], ["C", 0.0, 0.0, 0.4302], ["C", 0.1667, 0.3333, 0.4302], ["C", 0.3333, 0.6667, 0.4302], ["C", 0.3333, 0.1667, 0.4302], ["C", 0.5, 0.5, 0.4302], ["C", 0.6667, 0.8333, 0.4302], ["C", 0.5, 1.0, 0.4302], ["C", 0.6667, 0.3333, 0.4302], ["C", 0.8333, 0.6667, 0.4302], ["C", 0.8333, 0.1667, 0.4302], ["Si", 1.0, 0.5, 0.3878], ["Si", 0.1667, 0.8333, 0.3878], ["Si", 0.0, 0.0, 0.3878], ["Si", 0.1667, 0.3333, 0.3878], ["Si", 0.3333, 0.6667, 0.3878], ["Si", 0.3333, 0.1667, 0.3878], ["Si", 0.5, 0.5, 0.3878], ["Si", 0.6667, 0.8333, 0.3878], ["Si", 0.5, 1.0, 0.3878], ["Si", 0.6667, 0.3333, 0.3878], ["Si", 0.8333, 0.6667, 0.3878], ["Si", 0.8333, 0.1667, 0.3878], ["C", 0.1667, 0.6667, 0.3737], ["C", 0.3333, 0.0, 0.3737], ["C", 0.1667, 0.1667, 0.3737], ["C", 0.3333, 0.5, 0.3737], ["C", 0.5, 0.8333, 0.3737], ["C", 0.5, 0.3333, 0.3737], ["C", 0.6667, 0.6667, 0.3737], ["C", 0.8333, 0.0, 0.3737], ["C", 0.6667, 0.1667, 0.3737], ["C", 0.8333, 0.5, 0.3737], ["C", 0.0, 0.8333, 0.3737], ["C", 0.0, 0.3333, 0.3737], ["H", 0.1667, 0.6667, 0.3498], ["H", 0.3333, 0.0, 0.3498], ["H", 0.1667, 0.1667, 0.3498], ["H", 0.3333, 0.5, 0.3498], ["H", 0.5, 0.8333, 0.3498], ["H", 0.5, 0.3333, 0.3498], ["H", 0.6667, 0.6667, 0.3498], ["H", 0.8333, 0.0, 0.3498], ["H", 0.6667, 0.1667, 0.3498], ["H", 0.8333, 0.5, 0.3498], ["H", 0.0, 0.8333, 0.3498], ["H", 0.0, 0.3333, 0.3498], ["Si", 0.0026, 0.4992, 0.0008], ["Si", 0.1628, 0.8303, 0.9998], ["Si", 0.9995, 0.0002, 0.9995], ["Si", 0.168, 0.3341, 0.0], ["Si", 0.3355, 0.6697, 0.9993], ["Si", 0.3341, 0.1689, 1.0], ["Si", 0.5003, 0.5039, 0.0004], ["Si", 0.6662, 0.8336, 0.9985], ["Si", 0.5001, 0.0027, 0.9985], ["Si", 0.6689, 0.3363, 1.0], ["Si", 0.8311, 0.6676, 0.0], ["Si", 0.8326, 0.1661, 0.9998], ["C", 0.1681, 0.6672, 0.0142], ["C", 0.3321, 0.9997, 0.0128], ["C", 0.1666, 0.1671, 0.0137], ["C", 0.3328, 0.5017, 0.0139], ["C", 0.5018, 0.8366, 0.013], ["C", 0.5015, 0.3363, 0.0137], ["C", 0.6657, 0.6687, 0.014], ["C", 0.8321, 0.9996, 0.0134], ["C", 0.6664, 0.1673, 0.0134], ["C", 0.8356, 0.5018, 0.014], ["C", 0.9995, 0.8343, 0.0138], ["C", 0.0001, 0.3314, 0.0138], ["Si", 0.1671, 0.6668, 0.0563], ["Si", 0.333, 0.9997, 0.0558], ["Si", 0.1664, 0.1666, 0.0561], ["Si", 0.3331, 0.5004, 0.0562], ["Si", 0.5006, 0.8341, 0.0557], ["Si", 0.5004, 0.3341, 0.0561], ["Si", 0.6663, 0.6672, 0.0562], ["Si", 0.8326, 0.9995, 0.0559], ["Si", 0.6663, 0.1662, 0.056], ["Si", 0.8338, 0.5003, 0.0562], ["Si", 0.0, 0.8335, 0.0561], ["Si", 0.9999, 0.3326, 0.0563], ["C", 0.1667, 0.5, 0.0703], ["C", 0.3333, 0.8333, 0.0703], ["C", 0.1667, 1.0, 0.0703], ["C", 0.3333, 0.3333, 0.0703], ["C", 0.5, 0.6667, 0.0703], ["C", 0.5, 0.1667, 0.0703], ["C", 0.6667, 0.5, 0.0703], ["C", 0.8333, 0.8333, 0.0703], ["C", 0.6667, 1.0, 0.0703], ["C", 0.8333, 0.3333, 0.0703], ["C", 0.0, 0.6667, 0.0703], ["C", 0.0, 0.1667, 0.0703], ["Si", 0.1667, 0.5, 0.1127], ["Si", 0.3333, 0.8333, 0.1127], ["Si", 0.1667, 1.0, 0.1127], ["Si", 0.3333, 0.3333, 0.1127], ["Si", 0.5, 0.6667, 0.1127], ["Si", 0.5, 0.1667, 0.1127], ["Si", 0.6667, 0.5, 0.1127], ["Si", 0.8333, 0.8333, 0.1127], ["Si", 0.6667, 1.0, 0.1127], ["Si", 0.8333, 0.3333, 0.1127], ["Si", 0.0, 0.6667, 0.1127], ["Si", 0.0, 0.1667, 0.1127], ["C", 0.1667, 0.6667, 0.1268], ["C", 0.3333, 0.0, 0.1268], ["C", 0.1667, 0.1667, 0.1268], ["C", 0.3333, 0.5, 0.1268], ["C", 0.5, 0.8333, 0.1268], ["C", 0.5, 0.3333, 0.1268], ["C", 0.6667, 0.6667, 0.1268], ["C", 0.8333, 0.0, 0.1268], ["C", 0.6667, 0.1667, 0.1268], ["C", 0.8333, 0.5, 0.1268], ["C", 0.0, 0.8333, 0.1268], ["C", 0.0, 0.3333, 0.1268], ["Si", 0.1667, 0.6667, 0.169], ["Si", 0.3333, 0.0, 0.169], ["Si", 0.1667, 0.1667, 0.169], ["Si", 0.3333, 0.5, 0.169], ["Si", 0.5, 0.8333, 0.169], ["Si", 0.5, 0.3333, 0.169], ["Si", 0.6667, 0.6667, 0.169], ["Si", 0.8333, 0.0, 0.169], ["Si", 0.6667, 0.1667, 0.169], ["Si", 0.8333, 0.5, 0.169], ["Si", 0.0, 0.8333, 0.169], ["Si", 0.0, 0.3333, 0.169], ["C", 1.0, 0.5, 0.183], ["C", 0.1667, 0.8333, 0.183], ["C", 0.0, 0.0, 0.183], ["C", 0.1667, 0.3333, 0.183], ["C", 0.3333, 0.6667, 0.183], ["C", 0.3333, 0.1667, 0.183], ["C", 0.5, 0.5, 0.183], ["C", 0.6667, 0.8333, 0.183], ["C", 0.5, 1.0, 0.183], ["C", 0.6667, 0.3333, 0.183], ["C", 0.8333, 0.6667, 0.183], ["C", 0.8333, 0.1667, 0.183], ["Si", 1.0, 0.5, 0.2253], ["Si", 0.1667, 0.8333, 0.2253], ["Si", 0.0, 0.0, 0.2253], ["Si", 0.1667, 0.3333, 0.2253], ["Si", 0.3333, 0.6667, 0.2253], ["Si", 0.3333, 0.1667, 0.2253], ["Si", 0.5, 0.5, 0.2253], ["Si", 0.6667, 0.8333, 0.2253], ["Si", 0.5, 1.0, 0.2253], ["Si", 0.6667, 0.3333, 0.2253], ["Si", 0.8333, 0.6667, 0.2253], ["Si", 0.8333, 0.1667, 0.2253], ["C", 0.1667, 0.6667, 0.2395], ["C", 0.3333, 0.0, 0.2395], ["C", 0.1667, 0.1667, 0.2395], ["C", 0.3333, 0.5, 0.2395], ["C", 0.5, 0.8333, 0.2395], ["C", 0.5, 0.3333, 0.2395], ["C", 0.6667, 0.6667, 0.2395], ["C", 0.8333, 0.0, 0.2395], ["C", 0.6667, 0.1667, 0.2395], ["C", 0.8333, 0.5, 0.2395], ["C", 0.0, 0.8333, 0.2395], ["C", 0.0, 0.3333, 0.2395], ["H", 0.1667, 0.6667, 0.2634], ["H", 0.3333, 0.0, 0.2634], ["H", 0.1667, 0.1667, 0.2634], ["H", 0.3333, 0.5, 0.2634], ["H", 0.5, 0.8333, 0.2634], ["H", 0.5, 0.3333, 0.2634], ["H", 0.6667, 0.6667, 0.2634], ["H", 0.8333, 0.0, 0.2634], ["H", 0.6667, 0.1667, 0.2634], ["H", 0.8333, 0.5, 0.2634], ["H", 0.0, 0.8333, 0.2634], ["H", 0.0, 0.3333, 0.2634], ["O", 0.8387, 0.1795, 0.6482], ["O", 0.2797, 0.1603, 0.7054], ["O", 0.8495, 0.0392, 0.791], ["O", 0.3103, 0.6633, 0.6481], ["O", 0.5369, 0.4708, 0.9085], ["O", 0.1547, 0.6356, 0.9135], ["Zr", 0.8321, 0.9088, 0.687], ["Zr", 0.8523, 0.0106, 0.9338], ["O", 0.1341, 0.8653, 0.7073], ["Zr", 0.3886, 0.3686, 0.6864], ["O", 0.7152, 0.0932, 0.7436], ["O", 0.9886, 0.001, 0.963], ["Zr", 0.0941, 0.4223, 0.9281], ["O", 0.0604, 0.6485, 0.7593], ["O", 0.3453, 0.6819, 0.9626], ["O", 0.4951, 0.9293, 0.7886], ["O", 0.8757, 0.6448, 0.8909], ["Zr", 0.536, 0.6652, 0.9263], ["O", 0.9827, 0.8455, 0.7801], ["Zr", 0.8414, 0.2385, 0.8121], ["O", 0.9713, 0.9759, 0.6521], ["O", 0.9492, 0.3159, 0.7705], ["O", 0.8845, 0.7254, 0.831], ["Er", 0.4837, 0.7306, 0.8047], ["O", 0.3074, 0.564, 0.8307], ["Zr", 0.476, 0.3099, 0.8739], ["O", 0.5712, 0.2312, 0.8998], ["O", 0.6686, 0.8333, 0.9608], ["O", 0.6578, 0.8211, 0.6506], ["O", 0.1132, 0.4286, 0.8775], ["Zr", 0.5689, 0.5927, 0.7428], ["O", 0.4934, 0.5123, 0.9633], ["O", 0.7362, 0.5637, 0.7636], ["O", 0.144, 0.5296, 0.7025], ["O", 0.7496, 0.8304, 0.9037], ["O", 0.5298, 0.664, 0.8738], ["O", 0.2219, 0.9145, 0.8145], ["O", 0.3996, 0.3847, 0.7409], ["O", 0.1546, 0.812, 0.9628], ["O", 0.1394, 0.1833, 0.7756], ["Zr", 0.7354, 0.6772, 0.8659], ["Zr", 0.516, 0.9466, 0.7424], ["O", 0.089, 0.3021, 0.7237], ["O", 0.6749, 0.3347, 0.9636], ["O", 0.7413, 0.8507, 0.84], ["Zr", 0.2125, 0.9357, 0.8611], ["O", 0.314, 0.5022, 0.9159], ["Er", 0.9579, 0.5102, 0.8699], ["O", 0.1766, 0.3394, 0.9625], ["O", 0.5405, 0.76, 0.7543], ["O", 0.6281, 0.9127, 0.6998], ["O", 0.3454, 0.1726, 0.6513], ["O", 0.002, 0.5074, 0.6511], ["Zr", 0.7637, 0.4812, 0.6799], ["Zr", 0.2662, 0.3738, 0.805], ["O", 0.2707, 0.9262, 0.9023], ["O", 0.8238, 0.6482, 0.6503], ["Zr", 0.9259, 0.1274, 0.7473], ["Zr", 0.9344, 0.9398, 0.8147], ["O", 0.6494, 0.246, 0.802], ["Zr", 0.6394, 0.9232, 0.8718], ["O", 0.4947, 0.0063, 0.961], ["O", 0.8778, 0.1139, 0.6974], ["O", 0.0586, 0.2604, 0.8267], ["O", 0.8267, 0.3296, 0.696], ["O", 0.4601, 0.7977, 0.908], ["O", 0.3441, 0.8145, 0.7002], ["Er", 0.0458, 0.6947, 0.8062], ["O", 0.3178, 0.3318, 0.8463], ["Zr", 0.1263, 0.6889, 0.6835], ["O", 0.3759, 0.0429, 0.7585], ["Zr", 0.9496, 0.7615, 0.7376], ["O", 0.3386, 0.1846, 0.9635], ["O", 0.5051, 0.0026, 0.6509], ["O", 0.2811, 0.2192, 0.8973], ["O", 0.016, 0.1935, 0.9109], ["O", 0.4032, 0.1147, 0.8493], ["O", 0.6689, 0.3171, 0.6492], ["Zr", 0.3129, 0.6416, 0.8718], ["O", 0.1862, 0.8471, 0.6497], ["O", 0.6356, 0.469, 0.8457], ["O", 0.9526, 0.9614, 0.7279], ["O", 0.4394, 0.5739, 0.7032], ["O", 0.4157, 0.2648, 0.7932], ["Zr", 0.327, 0.84, 0.9353], ["O", 0.7539, 0.7155, 0.7128], ["Zr", 0.3479, 0.3331, 0.9361], ["Zr", 0.1033, 0.4868, 0.7486], ["O", 0.1684, 0.3343, 0.6524], ["O", 0.2628, 0.5285, 0.7754], ["O", 0.8293, 0.1609, 0.9623], ["O", 0.0679, 0.0181, 0.8537], ["O", 0.5796, 0.4142, 0.7007], ["Zr", 0.6833, 0.1239, 0.683], ["O", 0.9134, 0.453, 0.8234], ["O", 0.8842, 0.392, 0.9139], ["O", 0.1481, 0.7093, 0.8546], ["O", 0.5093, 0.0956, 0.7063], ["O", 0.7592, 0.1147, 0.848], ["Zr", 0.2942, 0.1779, 0.7512], ["O", 0.4531, 0.8441, 0.8488], ["O", 0.8257, 0.6672, 0.9641], ["O", 0.5147, 0.5427, 0.7933], ["O", 0.9354, 0.6063, 0.7059], ["Er", 0.9553, 0.6318, 0.9355], ["Zr", 0.431, 0.0669, 0.804], ["Zr", 0.4658, 0.7376, 0.6788], ["O", 0.0119, 0.4943, 0.9641], ["Zr", 0.6939, 0.2203, 0.9303], ["O", 0.7088, 0.055, 0.9098], ["Zr", 0.3216, 0.0155, 0.6834], ["Zr", 0.6315, 0.4349, 0.7995], ["O", 0.4846, 0.4931, 0.6495], ["Zr", 0.1222, 0.2349, 0.8688], ["Zr", 0.0145, 0.3281, 0.6818]]}, "definitions": "The barrier for holes is the channel's valence edge less the insulator's, and that for electrons is the insulator's conduction edge less the channel's. By our own rule, the glass's valence edge passes over one filled level for every 20 anions, which in oxides usually puts it 0.2 to 0.7 eV under the highest, and with nitrogen can put it further. Its conduction edge passes over up to as many empty levels that are spread over fewer than ten atoms.", "run_times": ["r²SCAN and HSE06 on the channel's crystal in our DFT code (8 atoms): 8 s on 16 vCPUs (Intel Xeon).", "melt, quench and vibrations of the glass with PET-MAD, 6 runs (103 atoms): 2,285 to 2,476 s each on 4 vCPUs (AMD EPYC).", "r²SCAN relaxation of the glass in our DFT code, 6 runs (103 atoms): 302 to 1,000 s each on 16 vCPUs (AMD EPYC, Intel Xeon).", "levels of the glass in our DFT code, once with HSE06 and twice with dielectric-dependent PBE0, 6 runs (103 atoms): 288 to 442 s each on 16 vCPUs (AMD EPYC, Intel Xeon).", "melt and quench of the insulator on the channel with PET-MAD, 10 runs (283 atoms): 792 to 1,653 s each on 16 vCPUs (AMD EPYC, Intel Xeon).", "r²SCAN relaxation of the stack in our DFT code, 10 runs (379 atoms): 238 to 551 s each on 16 vCPUs (AMD EPYC)."]}